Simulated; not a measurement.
{"formula": "PdSiTe4", "space_group": "Cmc2_1", "property": "plasma frequency and Fermi velocity", "method": {"name": "r²SCAN+rVV10", "program": "The DFT code and BoltzTraP2 26.3.1", "known_error": "In our tests on 28 metals, its plasma frequencies missed the measured ones by 13% in the median and were mostly too high, most of all in the magnets Fe and FeSn, at 1.7 and 2.6 times the measured."}, "notes": ["BoltzTraP2 interpolated the bands from 327 irreducible k-points. The sums over the Fermi surface are at 300 K, without spin–orbit coupling. The plasma frequency is Drude's, unscreened. All electrons are taken to have one mean free path λ, which isn't calculated. Correlations that make electrons heavier are left out."], "structure": {"cell": {"a": 4.027, "b": 15.914, "c": 10.525}, "sites": [["Pd", "4a", 0, 0.1936, 0], ["Si", "4a", 0, 0.2602, 0.1975], ["Te", "4a", 0, 0.1372, 0.7487], ["Te", "4a", 0, 0.1965, 0.4269], ["Te", "4a", 0, 0.415, 0.5621], ["Te", "4a", 0, 0.4433, 0.8189]], "relaxed_in": "r²SCAN+rVV10", "starting_structure": "a calculated one from the Open Quantum Materials Database"}, "values": {"plasma_frequency_eV": 1.47, "rms_fermi_velocity_1e5_m_per_s": 2.79, "resistivity_times_mean_free_path_1e-16_ohm_m2": 72.4, "lowest_plasma_frequency_eV": 1.18, "highest_plasma_frequency_eV": 1.85, "resistivity_times_mean_free_path_along_best_axis_1e-16_ohm_m2": 52.5, "resistivity_times_mean_free_path_along_worst_axis_1e-16_ohm_m2": 100}, "ground_state": {"method": "r²SCAN+rVV10", "program": "dft", "energy_above_hull_meV_per_atom": 84, "magnetic_order": "none"}, "notes_on_the_results": {"notes": ["The plasma frequency is 1.85 eV along c, 1.31 along a and 1.18 along b, with a root mean square of 1.47. On their own k-mesh, these sums have 0.30 states per eV and atom at the Fermi level.", "The resistivity times λ is 52.5 × 10⁻¹⁶ Ω m² along c, 80.6 along a and 100 along b, with a harmonic mean of 72.4."]}, "run_times": {"this_property": ["r²SCAN+rVV10 single point with band energies, 5 runs (12 atoms, 144 k-points): from 27 s (bands at 144 k-points) to 93 s (bands at 320 k-points) on 16 vCPUs, summing to 4.3 min.", "BoltzTraP2, band interpolation and Boltzmann transport, 3 runs (12 atoms, 5 bands): from 2 s (64 irreducible k-points) to 3 s (327 irreducible k-points) on 4 vCPUs (Intel Xeon), summing to 7 s.", "Together these used 70 vCPU-minutes."]}}